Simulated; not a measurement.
{"material": "amorphous Al₂Sn₂O₇ on 3C-SiC", "family": "amorphous insulators on silicon, germanium and other cubic channels", "design": {"channel": "3C-SiC", "host": "Sn", "guest": "Al", "share": 0.5, "nitrogen": 0}, "what": "one periodic stack of amorphous Al₂Sn₂O₇ and 3C-SiC(001), with two interfaces", "formula": "Al16Sn16C60O76Si70", "method": "A stack is periodic, with two abrupt interfaces on 3C-SiC(001), and has no native oxide, interlayer, hydrogen or fixed charge. Both of the channel's faces end in Si. The insulator has just enough extra anions to take the electrons of the faces' cut bonds. The insulator was melted and quenched between the faces by the learned potential PET-MAD, with every mass set to 25 u, under restraints that keep the channel whole, its back bonds free of anions, the anions apart and the film unpolarised. Then r²SCAN relaxed it for up to about eight steps at one k-point, with the channel's inner planes held, and lined up the two sides by the potentials at their atoms. The insulator's edges are medians over 6 cells of the glass alone, which PET-MAD quenched and r²SCAN relaxed. They are from PBE0 with 1/ε∞ of exact exchange, in one snapshot of PET-MAD's zero-point and 300 K vibrations. The channel's edges are HSE06's at r²SCAN's lattice, with the valence edge raised as spin–orbit coupling raises r²SCAN's. The code is our DFT code, but for the channel's lattice and spin–orbit shift and the glass's ε∞, which are VASP's.", "check_against_measurements": {"summary": "This method failed its check, against internal photoemission from one group on 12 channels and photoemission from seven groups on silicon. Between channels, a change in the insulator's conduction edge over the channel's valence edge was 0.68 eV off (root mean square), where 0.5 was allowed and predicting no change gives 0.70. A change of insulator was 0.69 eV off for electrons, against 0.64, and 0.87 for holes, against 0.92. Without silica, both were about twice as far off as predicting no change. Against internal photoemission, the conduction edges of insulators other than silica lay 0.5 eV too low on silicon, on average, and 0.5 eV too high on germanium. Barriers for holes were 0.7 eV too high on average, and Al₂O₃'s and HfO₂'s on silicon 0.9 to 2.3 eV too high. Nine of the alloy channels weren't compared, SiGe among them. The channel's gap, which the barrier for electrons subtracts, is unchecked, as are the density, the permittivity and the bonds.", "properties": {}}, "caveats": ["The potential feels no long-range field, and it sets where the ions near the interface end up, and so the interface's dipole. Melting eight pairs again in r²SCAN moved their mean barriers by up to 0.7 eV, and the standard errors leave that out.", "A stack has a gap if r²SCAN gives it over 0.3 eV at its one k-point. The others are averaged in, and the mean is unsound if they are the majority.", "By our own rule, a cell is partly crystallised if its cations' strongest Bragg peak is over half a perfect crystal's. Glassy ones have 0.15 to 0.4 of it, and some lie between.", "The hybrid's gaps of these glasses can miss those of real films by about 2 eV either way. Silica's is 9.9 eV against a measured 8.9 (Afanas'ev and Stesmans, 2000)."], "this_stack": {"electron_barrier_ev": -0.405, "hole_barrier_ev": 2.522, "r2scan_gap_at_one_k_point_ev": 1.345}, "mean_of_all_stacks": {"electron_barrier_ev": -0.317, "hole_barrier_ev": 2.433, "percent_with_a_gap": 70.0}, "partly_crystallised": false, "strongest_bragg_peak_of_the_cations": 0.451, "mean_atom_of_the_channel_faces": {"bonds_to_insulator_anions": 2.0, "bonds_to_insulator_cations": 0.0, "bonds_along_the_face": 0.0, "share_with_under_four_bonds": 0.0}, "largest_force_left_ev_angstrom": 0.719, "quench_ps": 14.4, "structure_from_learned_potential": {"lattice_angstrom": [[8.708, 4.354, 0.0], [-4.354, 8.708, 0.0], [0.0, 0.0, 29.634]], "sites_fractional": [["Si", 0.0255, 0.0194, 0.4488], ["Si", 0.3119, 0.1012, 0.4371], ["Si", 0.2347, 0.3985, 0.4439], ["Si", 0.5173, 0.5056, 0.4383], ["Si", 0.384, 0.7948, 0.4384], ["Si", 0.6703, 0.8842, 0.4457], ["Si", 0.5899, 0.1942, 0.4375], ["Si", 0.8692, 0.2959, 0.4457], ["Si", 0.8034, 0.6017, 0.441], ["Si", 0.0962, 0.6986, 0.4415], ["C", 0.2576, 0.2523, 0.4027], ["C", 0.3492, 0.9478, 0.4016], ["C", 0.4498, 0.6494, 0.4027], ["C", 0.553, 0.3499, 0.4024], ["C", 0.647, 0.0412, 0.4052], ["C", 0.7452, 0.7498, 0.4054], ["C", 0.8481, 0.4475, 0.4056], ["C", 0.9519, 0.1553, 0.4087], ["C", 0.046, 0.8559, 0.408], ["C", 0.1522, 0.5439, 0.4074], ["Si", 0.1003, 0.2035, 0.3688], ["Si", 0.1958, 0.9008, 0.3678], ["Si", 0.2991, 0.5978, 0.3676], ["Si", 0.4029, 0.3016, 0.366], ["Si", 0.4999, 0.9969, 0.3666], ["Si", 0.5997, 0.7006, 0.367], ["Si", 0.7023, 0.3999, 0.3668], ["Si", 0.8014, 0.0968, 0.3697], ["Si", 0.8973, 0.8037, 0.3697], ["Si", 0.0009, 0.4961, 0.3693], ["C", 0.15, 0.05, 0.3306], ["C", 0.45, 0.15, 0.3306], ["C", 0.35, 0.45, 0.3306], ["C", 0.65, 0.55, 0.3306], ["C", 0.55, 0.85, 0.3306], ["C", 0.85, 0.95, 0.3306], ["C", 0.75, 0.25, 0.3306], ["C", 0.05, 0.35, 0.3306], ["C", 0.95, 0.65, 0.3306], ["C", 0.25, 0.75, 0.3306], ["Si", 0.0, 0.0, 0.2939], ["Si", 0.3, 0.1, 0.2939], ["Si", 0.2, 0.4, 0.2939], ["Si", 0.5, 0.5, 0.2939], ["Si", 0.4, 0.8, 0.2939], ["Si", 0.7, 0.9, 0.2939], ["Si", 0.6, 0.2, 0.2939], ["Si", 0.9, 0.3, 0.2939], ["Si", 0.8, 0.6, 0.2939], ["Si", 0.1, 0.7, 0.2939], ["C", 0.25, 0.25, 0.2571], ["C", 0.35, 0.95, 0.2571], ["C", 0.45, 0.65, 0.2571], ["C", 0.55, 0.35, 0.2571], ["C", 0.65, 0.05, 0.2571], ["C", 0.75, 0.75, 0.2571], ["C", 0.85, 0.45, 0.2571], ["C", 0.95, 0.15, 0.2571], ["C", 0.05, 0.85, 0.2571], ["C", 0.15, 0.55, 0.2571], ["Si", 0.1, 0.2, 0.2204], ["Si", 0.2, 0.9, 0.2204], ["Si", 0.3, 0.6, 0.2204], ["Si", 0.4, 0.3, 0.2204], ["Si", 0.5, 1.0, 0.2204], ["Si", 0.6, 0.7, 0.2204], ["Si", 0.7, 0.4, 0.2204], ["Si", 0.8, 0.1, 0.2204], ["Si", 0.9, 0.8, 0.2204], ["Si", 1.0, 0.5, 0.2204], ["C", 0.15, 0.05, 0.1837], ["C", 0.45, 0.15, 0.1837], ["C", 0.35, 0.45, 0.1837], ["C", 0.65, 0.55, 0.1837], ["C", 0.55, 0.85, 0.1837], ["C", 0.85, 0.95, 0.1837], ["C", 0.75, 0.25, 0.1837], ["C", 0.05, 0.35, 0.1837], ["C", 0.95, 0.65, 0.1837], ["C", 0.25, 0.75, 0.1837], ["Si", 0.0, 0.0, 0.1469], ["Si", 0.3, 0.1, 0.1469], ["Si", 0.2, 0.4, 0.1469], ["Si", 0.5, 0.5, 0.1469], ["Si", 0.4, 0.8, 0.1469], ["Si", 0.7, 0.9, 0.1469], ["Si", 0.6, 0.2, 0.1469], ["Si", 0.9, 0.3, 0.1469], ["Si", 0.8, 0.6, 0.1469], ["Si", 0.1, 0.7, 0.1469], ["C", 0.25, 0.25, 0.1102], ["C", 0.35, 0.95, 0.1102], ["C", 0.45, 0.65, 0.1102], ["C", 0.55, 0.35, 0.1102], ["C", 0.65, 0.05, 0.1102], ["C", 0.75, 0.75, 0.1102], ["C", 0.85, 0.45, 0.1102], ["C", 0.95, 0.15, 0.1102], ["C", 0.05, 0.85, 0.1102], ["C", 0.15, 0.55, 0.1102], ["Si", 0.0985, 0.2037, 0.0758], ["Si", 0.199, 0.9023, 0.0745], ["Si", 0.2992, 0.6026, 0.0706], ["Si", 0.3988, 0.3043, 0.0736], ["Si", 0.4999, 0.0008, 0.0758], ["Si", 0.5976, 0.6976, 0.0705], ["Si", 0.6981, 0.4043, 0.0712], ["Si", 0.799, 0.1004, 0.0756], ["Si", 0.8999, 0.7987, 0.0719], ["Si", 0.0012, 0.5046, 0.0712], ["C", 0.1457, 0.0555, 0.0412], ["C", 0.4507, 0.1497, 0.0411], ["C", 0.3442, 0.4498, 0.0333], ["C", 0.6454, 0.551, 0.0301], ["C", 0.5467, 0.8563, 0.0393], ["C", 0.8466, 0.9543, 0.0395], ["C", 0.7494, 0.2458, 0.0399], ["C", 0.0495, 0.348, 0.0392], ["C", 0.9556, 0.6541, 0.0308], ["C", 0.2517, 0.7601, 0.0355], ["Si", 0.9931, 0.0172, 0.0052], ["Si", 0.2973, 0.1054, 0.0075], ["Si", 0.1926, 0.379, 0.9979], ["Si", 0.4966, 0.4733, 0.9925], ["Si", 0.3979, 0.8327, 0.0], ["Si", 0.6962, 0.9033, 0.0036], ["Si", 0.6026, 0.1881, 0.0048], ["Si", 0.8984, 0.2979, 0.0044], ["Si", 0.8082, 0.6034, 0.9886], ["Si", 0.1013, 0.7397, 0.9958], ["O", 0.203, 0.5899, 0.7884], ["O", 0.7428, 0.7658, 0.9777], ["Sn", 0.3926, 0.5243, 0.7633], ["Sn", 0.3913, 0.3777, 0.8864], ["Al", 0.4503, 0.0824, 0.6829], ["Al", 0.5844, 0.0749, 0.7812], ["O", 0.2093, 0.4599, 0.6499], ["Al", 0.287, 0.3617, 0.5374], ["O", 0.0383, 0.8855, 0.9762], ["O", 0.4593, 0.327, 0.5503], ["O", 0.623, 0.4219, 0.8834], ["Sn", 0.8186, 0.1551, 0.6398], ["O", 0.2175, 0.1254, 0.8422], ["O", 0.2741, 0.5776, 0.8771], ["O", 0.4467, 0.421, 0.8191], ["O", 0.93, 0.3587, 0.4916], ["O", 0.0477, 0.4175, 0.858], ["O", 0.6689, 0.6275, 0.6162], ["O", 0.1838, 0.0479, 0.4662], ["O", 0.3369, 0.9747, 0.9779], ["Sn", 0.7157, 0.6074, 0.8801], ["O", 0.5541, 0.3202, 0.9763], ["O", 0.84, 0.4319, 0.9799], ["O", 0.947, 0.1563, 0.9776], ["O", 0.9199, 0.1048, 0.5786], ["O", 0.5988, 0.1606, 0.6445], ["O", 0.9639, 0.2861, 0.7828], ["O", 0.2575, 0.2364, 0.9778], ["O", 0.5379, 0.1595, 0.7294], ["O", 0.4506, 0.1486, 0.4657], ["Al", 0.337, 0.3741, 0.6773], ["O", 0.5178, 0.8415, 0.4669], ["O", 0.9565, 0.4917, 0.5772], ["Al", 0.573, 0.8165, 0.8224], ["O", 0.3812, 0.46, 0.4663], ["O", 0.8623, 0.8329, 0.5751], ["Al", 0.6385, 0.3128, 0.7054], ["O", 0.5337, 0.7054, 0.8729], ["O", 0.0182, 0.2238, 0.6592], ["O", 0.458, 0.7654, 0.9567], ["O", 0.0837, 0.0954, 0.7397], ["O", 0.0494, 0.8229, 0.7002], ["O", 0.759, 0.8902, 0.4899], ["Sn", 0.6621, 0.8359, 0.6042], ["Sn", 0.9578, 0.2939, 0.553], ["Sn", 0.5349, 0.1711, 0.5794], ["O", 0.1987, 0.879, 0.7926], ["O", 0.9417, 0.6458, 0.643], ["O", 0.7636, 0.4695, 0.6754], ["O", 0.5042, 0.9106, 0.6558], ["O", 0.6488, 0.0474, 0.9776], ["O", 0.9325, 0.6889, 0.7733], ["O", 0.036, 0.7091, 0.8535], ["O", 0.8009, 0.2195, 0.7056], ["O", 0.5146, 0.4032, 0.6689], ["Al", 0.1658, 0.9292, 0.7333], ["O", 0.9889, 0.4615, 0.7278], ["O", 0.685, 0.1815, 0.8129], ["Sn", 0.9937, 0.8539, 0.6329], ["O", 0.1642, 0.7584, 0.603], ["O", 0.7227, 0.2358, 0.4675], ["Al", 0.3828, 0.6962, 0.9082], ["O", 0.1545, 0.9921, 0.6305], ["Sn", 0.0501, 0.1208, 0.8071], ["Al", 0.2098, 0.7198, 0.8307], ["Sn", 0.3285, 0.8848, 0.6032], ["Al", 0.3044, 0.972, 0.8355], ["Sn", 0.8922, 0.6387, 0.7093], ["O", 0.7797, 0.3234, 0.597], ["O", 0.1665, 0.6841, 0.9498], ["Al", 0.9126, 0.8037, 0.82], ["O", 0.2967, 0.8292, 0.8715], ["O", 0.693, 0.7074, 0.7028], ["Al", 0.9792, 0.264, 0.7196], ["O", 0.2985, 0.3742, 0.734], ["O", 0.9497, 0.6498, 0.4669], ["O", 0.439, 0.6349, 0.6989], ["O", 0.1862, 0.3231, 0.4892], ["O", 0.4799, 0.984, 0.8239], ["O", 0.2429, 0.7481, 0.4665], ["O", 0.3207, 0.1967, 0.661], ["Sn", 0.1398, 0.5565, 0.5991], ["O", 0.927, 0.9779, 0.8236], ["Sn", 0.6509, 0.3744, 0.815], ["Sn", 0.0727, 0.5599, 0.9041], ["O", 0.4678, 0.7134, 0.784], ["Al", 0.1704, 0.1744, 0.627], ["Sn", 0.009, 0.492, 0.7966], ["O", 0.3571, 0.0722, 0.581], ["Sn", 0.5146, 0.8123, 0.7223], ["O", 0.1128, 0.432, 0.9549], ["O", 0.9557, 0.0453, 0.497], ["O", 0.8632, 0.615, 0.9289], ["O", 0.4802, 0.7863, 0.5761], ["O", 0.8088, 0.9466, 0.6512], ["O", 0.2557, 0.5331, 0.5479], ["Al", 0.6005, 0.5683, 0.6717], ["O", 0.6682, 0.0224, 0.5648], ["O", 0.6402, 0.9082, 0.7661], ["O", 0.6115, 0.4342, 0.7507], ["O", 0.4357, 0.5249, 0.9447], ["Al", 0.8144, 0.5083, 0.6175], ["O", 0.7474, 0.7797, 0.8416], ["O", 0.1567, 0.2761, 0.576], ["Al", 0.8369, 0.9767, 0.5362], ["O", 0.804, 0.5085, 0.825], ["O", 0.3459, 0.9541, 0.7181], ["O", 0.6575, 0.5524, 0.4668]]}, "structure_after_r2scan": {"lattice_angstrom": [[8.708, 4.354, 0.0], [-4.354, 8.708, 0.0], [0.0, 0.0, 29.634]], "sites_fractional": [["Si", 0.027, 0.0211, 0.4455], ["Si", 0.3147, 0.0999, 0.4352], ["Si", 0.2325, 0.3968, 0.4429], ["Si", 0.5171, 0.5035, 0.4378], ["Si", 0.3889, 0.7953, 0.4378], ["Si", 0.6758, 0.8883, 0.4438], ["Si", 0.5919, 0.1947, 0.4363], ["Si", 0.8698, 0.2976, 0.4424], ["Si", 0.8034, 0.6016, 0.4396], ["Si", 0.0979, 0.6992, 0.4405], ["C", 0.2566, 0.2521, 0.4025], ["C", 0.3516, 0.9466, 0.401], ["C", 0.4503, 0.648, 0.4029], ["C", 0.5526, 0.3499, 0.4019], ["C", 0.6481, 0.0425, 0.4042], ["C", 0.7463, 0.7507, 0.4049], ["C", 0.8474, 0.4489, 0.404], ["C", 0.9516, 0.1552, 0.4069], ["C", 0.0469, 0.8565, 0.4075], ["C", 0.1523, 0.5428, 0.4075], ["Si", 0.1005, 0.2032, 0.3679], ["Si", 0.1974, 0.901, 0.3674], ["Si", 0.2999, 0.5973, 0.3676], ["Si", 0.4028, 0.3019, 0.3656], ["Si", 0.5013, 0.9972, 0.366], ["Si", 0.6001, 0.7005, 0.3669], ["Si", 0.7013, 0.4002, 0.3661], ["Si", 0.8009, 0.0973, 0.3687], ["Si", 0.8978, 0.8034, 0.3691], ["Si", 0.0008, 0.4964, 0.3687], ["C", 0.15, 0.05, 0.3306], ["C", 0.45, 0.15, 0.3306], ["C", 0.35, 0.45, 0.3306], ["C", 0.65, 0.55, 0.3306], ["C", 0.55, 0.85, 0.3306], ["C", 0.85, 0.95, 0.3306], ["C", 0.75, 0.25, 0.3306], ["C", 0.05, 0.35, 0.3306], ["C", 0.95, 0.65, 0.3306], ["C", 0.25, 0.75, 0.3306], ["Si", 0.0, 0.0, 0.2939], ["Si", 0.3, 0.1, 0.2939], ["Si", 0.2, 0.4, 0.2939], ["Si", 0.5, 0.5, 0.2939], ["Si", 0.4, 0.8, 0.2939], ["Si", 0.7, 0.9, 0.2939], ["Si", 0.6, 0.2, 0.2939], ["Si", 0.9, 0.3, 0.2939], ["Si", 0.8, 0.6, 0.2939], ["Si", 0.1, 0.7, 0.2939], ["C", 0.25, 0.25, 0.2571], ["C", 0.35, 0.95, 0.2571], ["C", 0.45, 0.65, 0.2571], ["C", 0.55, 0.35, 0.2571], ["C", 0.65, 0.05, 0.2571], ["C", 0.75, 0.75, 0.2571], ["C", 0.85, 0.45, 0.2571], ["C", 0.95, 0.15, 0.2571], ["C", 0.05, 0.85, 0.2571], ["C", 0.15, 0.55, 0.2571], ["Si", 0.1, 0.2, 0.2204], ["Si", 0.2, 0.9, 0.2204], ["Si", 0.3, 0.6, 0.2204], ["Si", 0.4, 0.3, 0.2204], ["Si", 0.5, 1.0, 0.2204], ["Si", 0.6, 0.7, 0.2204], ["Si", 0.7, 0.4, 0.2204], ["Si", 0.8, 0.1, 0.2204], ["Si", 0.9, 0.8, 0.2204], ["Si", 1.0, 0.5, 0.2204], ["C", 0.15, 0.05, 0.1837], ["C", 0.45, 0.15, 0.1837], ["C", 0.35, 0.45, 0.1837], ["C", 0.65, 0.55, 0.1837], ["C", 0.55, 0.85, 0.1837], ["C", 0.85, 0.95, 0.1837], ["C", 0.75, 0.25, 0.1837], ["C", 0.05, 0.35, 0.1837], ["C", 0.95, 0.65, 0.1837], ["C", 0.25, 0.75, 0.1837], ["Si", 0.0, 0.0, 0.1469], ["Si", 0.3, 0.1, 0.1469], ["Si", 0.2, 0.4, 0.1469], ["Si", 0.5, 0.5, 0.1469], ["Si", 0.4, 0.8, 0.1469], ["Si", 0.7, 0.9, 0.1469], ["Si", 0.6, 0.2, 0.1469], ["Si", 0.9, 0.3, 0.1469], ["Si", 0.8, 0.6, 0.1469], ["Si", 0.1, 0.7, 0.1469], ["C", 0.25, 0.25, 0.1102], ["C", 0.35, 0.95, 0.1102], ["C", 0.45, 0.65, 0.1102], ["C", 0.55, 0.35, 0.1102], ["C", 0.65, 0.05, 0.1102], ["C", 0.75, 0.75, 0.1102], ["C", 0.85, 0.45, 0.1102], ["C", 0.95, 0.15, 0.1102], ["C", 0.05, 0.85, 0.1102], ["C", 0.15, 0.55, 0.1102], ["Si", 0.0988, 0.2023, 0.0752], ["Si", 0.1996, 0.9015, 0.0737], ["Si", 0.3002, 0.6012, 0.0705], ["Si", 0.3998, 0.3008, 0.0737], ["Si", 0.5009, 0.9993, 0.0754], ["Si", 0.5974, 0.6973, 0.0721], ["Si", 0.6987, 0.3995, 0.0727], ["Si", 0.8, 0.0988, 0.0749], ["Si", 0.9028, 0.7997, 0.0721], ["Si", 0.0038, 0.5031, 0.0715], ["C", 0.1468, 0.0546, 0.0396], ["C", 0.4518, 0.1475, 0.0398], ["C", 0.347, 0.4466, 0.033], ["C", 0.6451, 0.547, 0.0324], ["C", 0.5511, 0.8533, 0.0384], ["C", 0.8489, 0.9521, 0.0379], ["C", 0.7504, 0.2454, 0.0386], ["C", 0.0503, 0.348, 0.0377], ["C", 0.9612, 0.6543, 0.0312], ["C", 0.2547, 0.7576, 0.0335], ["Si", 0.9945, 0.017, 0.0036], ["Si", 0.2985, 0.1036, 0.0059], ["Si", 0.1962, 0.3768, 0.9978], ["Si", 0.5019, 0.4639, 0.9948], ["Si", 0.4041, 0.8312, 0.9998], ["Si", 0.7008, 0.8965, 0.0024], ["Si", 0.6051, 0.1821, 0.0039], ["Si", 0.8978, 0.3007, 0.0031], ["Si", 0.8044, 0.6, 0.9985], ["Si", 0.1086, 0.74, 0.9923], ["O", 0.2363, 0.5762, 0.7842], ["O", 0.7474, 0.7517, 0.9762], ["Sn", 0.4241, 0.5056, 0.7596], ["Sn", 0.4641, 0.4626, 0.8816], ["Al", 0.4748, 0.0599, 0.6798], ["Al", 0.6154, 0.0521, 0.7791], ["O", 0.2421, 0.4422, 0.6453], ["Al", 0.3226, 0.3605, 0.5341], ["O", 0.04, 0.8848, 0.9739], ["O", 0.4912, 0.3205, 0.5462], ["O", 0.6643, 0.4074, 0.8816], ["Sn", 0.8486, 0.1437, 0.6356], ["O", 0.2429, 0.119, 0.8342], ["O", 0.2947, 0.5814, 0.8743], ["O", 0.4751, 0.3958, 0.8186], ["O", 0.939, 0.3598, 0.487], ["O", 0.0775, 0.4112, 0.8528], ["O", 0.6966, 0.6092, 0.6106], ["O", 0.185, 0.0485, 0.464], ["O", 0.3405, 0.9716, 0.9765], ["Sn", 0.7563, 0.5986, 0.8756], ["O", 0.5596, 0.3156, 0.9743], ["O", 0.8424, 0.4417, 0.9779], ["O", 0.9467, 0.1581, 0.9761], ["O", 0.9475, 0.1072, 0.575], ["O", 0.6231, 0.1407, 0.6489], ["O", 0.9874, 0.2746, 0.7779], ["O", 0.2577, 0.2347, 0.9755], ["O", 0.5571, 0.1338, 0.7294], ["O", 0.4516, 0.1488, 0.4639], ["Al", 0.3656, 0.3582, 0.6747], ["O", 0.5247, 0.843, 0.4656], ["O", 0.981, 0.4338, 0.5769], ["Al", 0.5952, 0.7964, 0.818], ["O", 0.3812, 0.4532, 0.4666], ["O", 0.8898, 0.8277, 0.5694], ["Al", 0.6548, 0.2759, 0.702], ["O", 0.5544, 0.6652, 0.8708], ["O", 0.0459, 0.2125, 0.6552], ["O", 0.4653, 0.765, 0.9551], ["O", 0.1127, 0.0825, 0.7339], ["O", 0.0813, 0.8062, 0.6937], ["O", 0.7735, 0.9059, 0.486], ["Sn", 0.6919, 0.8227, 0.6015], ["Sn", 0.0268, 0.259, 0.536], ["Sn", 0.5768, 0.1834, 0.5826], ["O", 0.2289, 0.8688, 0.7862], ["O", 0.9791, 0.6321, 0.6335], ["O", 0.8035, 0.4588, 0.6695], ["O", 0.5414, 0.8867, 0.6529], ["O", 0.6514, 0.0409, 0.9761], ["O", 0.9566, 0.6707, 0.7657], ["O", 0.061, 0.6987, 0.8444], ["O", 0.828, 0.2072, 0.702], ["O", 0.5452, 0.3841, 0.6657], ["Al", 0.1928, 0.915, 0.7271], ["O", 0.028, 0.4469, 0.7218], ["O", 0.7153, 0.1595, 0.8109], ["Sn", 0.0269, 0.8437, 0.6265], ["O", 0.1972, 0.745, 0.5975], ["O", 0.7258, 0.2377, 0.4655], ["Al", 0.3588, 0.7201, 0.9118], ["O", 0.1838, 0.9828, 0.6227], ["Sn", 0.0731, 0.1071, 0.8007], ["Al", 0.2331, 0.7147, 0.8234], ["Sn", 0.3606, 0.8733, 0.5966], ["Al", 0.33, 0.9671, 0.8285], ["Sn", 0.9259, 0.6188, 0.7006], ["O", 0.7576, 0.3, 0.5963], ["O", 0.1841, 0.6994, 0.9428], ["Al", 0.9332, 0.7885, 0.8114], ["O", 0.3148, 0.8283, 0.8654], ["O", 0.7255, 0.6911, 0.6968], ["Al", 0.0064, 0.2531, 0.7146], ["O", 0.3303, 0.3556, 0.7317], ["O", 0.9502, 0.6507, 0.4652], ["O", 0.4733, 0.6119, 0.6962], ["O", 0.1925, 0.3197, 0.4908], ["O", 0.5075, 0.9646, 0.8206], ["O", 0.2455, 0.749, 0.4651], ["O", 0.3463, 0.1807, 0.6605], ["Sn", 0.1514, 0.5403, 0.5981], ["O", 0.947, 0.9623, 0.8118], ["Sn", 0.6874, 0.352, 0.8111], ["Sn", 0.0896, 0.5532, 0.9001], ["O", 0.4954, 0.6922, 0.7807], ["Al", 0.2002, 0.1645, 0.6245], ["Sn", 0.0407, 0.4809, 0.791], ["O", 0.4079, 0.0628, 0.5826], ["Sn", 0.5468, 0.7919, 0.7171], ["O", 0.1293, 0.4488, 0.9552], ["O", 0.9663, 0.0636, 0.4959], ["O", 0.9021, 0.6183, 0.9187], ["O", 0.514, 0.7757, 0.5702], ["O", 0.8455, 0.935, 0.6471], ["O", 0.2693, 0.524, 0.547], ["Al", 0.6352, 0.5476, 0.6676], ["O", 0.6975, 0.0189, 0.5675], ["O", 0.6668, 0.8859, 0.7626], ["O", 0.6348, 0.4058, 0.7476], ["O", 0.4401, 0.5176, 0.9453], ["Al", 0.8277, 0.4724, 0.6089], ["O", 0.7681, 0.7672, 0.8363], ["O", 0.2041, 0.2519, 0.5715], ["Al", 0.8524, 0.9795, 0.5345], ["O", 0.8296, 0.4954, 0.8192], ["O", 0.372, 0.929, 0.7114], ["O", 0.658, 0.551, 0.4653]]}, "definitions": "The barrier for holes is the channel's valence edge less the insulator's, and that for electrons is the insulator's conduction edge less the channel's. By our own rule, the glass's valence edge passes over one filled level for every 20 anions, which in oxides usually puts it 0.2 to 0.7 eV under the highest, and with nitrogen can put it further. Its conduction edge passes over up to as many empty levels that are spread over fewer than ten atoms.", "run_times": ["r²SCAN and HSE06 on the channel's crystal in our DFT code (8 atoms): 9 s on 16 vCPUs (AMD EPYC).", "melt, quench and vibrations of the glass with PET-MAD, 6 runs (121 atoms): 2,527 to 3,013 s each on 4 vCPUs (AMD EPYC).", "r²SCAN relaxation of the glass in our DFT code, 6 runs (121 atoms): 102 to 208 s each on 16 vCPUs (AMD EPYC, Intel Xeon).", "levels of the glass in our DFT code, once with HSE06 and twice with dielectric-dependent PBE0, 6 runs (121 atoms): 276 to 430 s each on 16 vCPUs (AMD EPYC, Intel Xeon).", "melt and quench of the insulator on the channel with PET-MAD, 10 runs (238 atoms): 495 to 1,336 s each on 16 vCPUs (AMD EPYC, Intel Xeon).", "r²SCAN relaxation of the stack in our DFT code, 10 runs (238 atoms): 74 to 360 s each on 16 vCPUs (AMD EPYC, Intel Xeon)."]}